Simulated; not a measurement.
{"formula": "La3Tl", "space_group": "Pm-3m", "property": "Bader charges", "method": {"name": "r²SCAN, with Bader's analysis of the density", "program": "our DFT code", "known_error": "In our tests on over 100 crystals, our DFT code's and VASP's mean charges of an element differed by 0.01 e in the median, and by about 0.3 e at most, in perchlorates, where our DFT code's match a calculation with all the electrons."}, "notes": ["A Bader charge is not an oxidation state: in a salt it's usually smaller, and in an alloy it also counts how the atoms share the space.", "Our own script averages the atoms' charges, and gives any maximum of the density on a bond between two like atoms of a non-metal or metalloid to those atoms.", "Electrons between the atoms, as in an electride, count as an atom's unless the density has a maximum there.", "The values leave out spin–orbit coupling."], "caution": "The crystal's structure or ground state is in some doubt; see the notes after the results.", "values": {"mean_charges_e": {"La": 0.6, "Tl": -1.8}, "mean_basin_volumes_Å3": {"La": 29.8, "Tl": 41.4}}, "structure": {"cell": {"a": 5.077}, "sites": [["La", "3c", 0, 0.5, 0.5], ["Tl", "1a", 0, 0, 0]], "relaxed_in": "r²SCAN", "starting_structure": "a measured one from the Crystallography Open Database"}, "ground_state": {"method": "r²SCAN", "program": "our DFT code", "energy_above_hull_meV_per_atom": 3, "magnetic_order": "ferromagnetic", "kind_of_order_is_decided_in_this_method": false}, "notes_on_the_results": {"notes": ["The remaining notes are on the crystal's structure and ground state.", "The magnetic order is undecided, since the lowest states are too close to rank with confidence. DFT often gives a metal weak moments that the real one lacks, so this one's may not be real."]}, "run_times": {"this_property": ["Our DFT code, r²SCAN single point with Bader charges (4 atoms, 2,048 k-points, spin-polarised): 38 s on 4 vCPUs (AMD EPYC)."]}}